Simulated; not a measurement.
{"formula": "ScNbN2", "space_group": "P6_3/mmc", "property": "spin–orbit splittings at the band edges", "method": {"name": "r²SCAN with spin–orbit coupling", "program": "dft", "known_error": "In our tests on 11 semiconductors with no atom heavier than tellurium, r²SCAN's split-off energies were typically 5% under the measured ones (in Carrier and Wei, arXiv:cond-mat/0403409), while its gaps are usually too narrow, and its spin splittings have had only one test against measurement (Sakano et al., arXiv:1205.3005)."}, "notes": ["The bands, and so the gap, were made self-consistent with spin–orbit coupling, with no atom moved."], "caution": "The crystal's structure or ground state is in some doubt; see the notes after the results.", "values": {"r²SCAN_gap_without_the_coupling_eV": 0.06, "r²SCAN_gap_with_the_coupling_eV": 0.0}, "structure": {"cell": {"a": 3.068, "c": 10.591}, "sites": [["Sc", "2a", 0, 0, 0], ["Nb", "2c", "1/3", "2/3", 0.25], ["N", "4f", "1/3", "2/3", 0.6234]], "relaxed_in": "r²SCAN", "starting_structure": "a calculated one, made by putting other elements into a structure from the Materials Project or the Crystallography Open Database and relaxing it with the learned potential PET-OMat"}, "ground_state": {"method": "r²SCAN", "program": "dft", "energy_above_hull_meV_per_atom": 0, "magnetic_order": "none"}, "notes_on_the_results": {"notes": ["With the coupling any gap is under 0.05 eV in this functional, so there are no band edges to tell of.", "HSE06 with the coupling keeps a gap, of 0.37 eV.", "The remaining notes are on the crystal's structure and ground state.", "In r²SCAN, a gap as narrow as this crystal's is often half the real one, or less."]}, "run_times": {"this_property": ["r²SCAN+SOC single point with band energies (8 atoms, 484 k-points, with a search for the band edges over many further k-points): 9 s on 16 vCPUs (AMD EPYC)."]}}